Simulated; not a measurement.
{"formula": "LiCa2Rh3", "space_group": "R-3m", "property": "electric field gradients and quadrupole couplings", "method": {"name": "r²SCAN", "program": "dft", "known_error": "In our tests on 74 crystals, none a known magnet or with a U, 83 quadrupole couplings lay typically 10% from the measured ones, but small ones can be far off, and in four salts with nearly degenerate d orbitals Fe's Mössbauer splittings were mostly 1.6 to 3 times too large."}, "notes": ["The gradients are for atoms at rest. Vzz is the tensor's principal value of largest size. A coupling is the size of eQVzz/h, for the isotope's tabulated quadrupole moment Q (Stone, IAEA, INDC(NDS)-0833, 2021).", "The gradients are those of the magnetic state, whose order, uneven filling of the orbitals or slight distortion can give a site a gradient or an asymmetry that the structure's symmetry forbids. Where it makes a site's atoms differ, the largest is given. An NQR line leaves out the hyperfine field of that order, which would split it.", "The remaining notes are on the crystal's structure and ground state.", "r²SCAN can give a metal moments that are too large, or that the real one lacks, and can choose the wrong order."], "caution": "Some of these results are doubtful; see the notes after them.", "values": {"sites": {"Li": {"Vzz_1e21_V_per_m2": -0.27, "asymmetry": 0.0, "Vzz_axis": "along c", "isotope": "7Li", "quadrupole_coupling_size_MHz": 0.262, "highest_NQR_line_MHz": 0.131}, "Ca": {"Vzz_1e21_V_per_m2": -0.99, "asymmetry": 0.0, "isotope": "43Ca", "quadrupole_coupling_size_MHz": 0.975, "highest_NQR_line_MHz": 0.209}, "Rh": {"Vzz_1e21_V_per_m2": 6.17, "asymmetry": 0.13}}}, "structure": {"cell": {"a": 5.329, "c": 13.076}, "sites": [["Li", "3a", 0, 0, 0], ["Ca", "6c", 0, 0, 0.3805], ["Rh", "9d", 0.5, 0, 0.5]], "relaxed_in": "r²SCAN", "starting_structure": "a guess, made by putting other elements into another crystal's structure, and relaxing or resizing it with learned potentials"}, "ground_state": {"method": "r²SCAN", "program": "dft", "energy_above_hull_meV_per_atom": 0, "magnetic_order": "ferromagnetic", "kind_of_order_is_decided_in_this_method": false}, "notes_on_the_results": {"notes": ["At Ca and Rh, a coarser mesh of k-points may change the gradient by up to a quarter, or by 0.04 × 10²¹ V/m² where it is small.", "The remaining notes are on the crystal's structure and ground state.", "The magnetic order is undecided, since the lowest states are too close to rank with confidence.", "The ground state leaves out spin–orbit coupling, which is strong on Rh, and can change or remove the moments, and with them the order and any gap."]}, "run_times": {"this_property": ["r²SCAN single point with electric field gradients, 2 runs (6 atoms, spin-polarised): 11 s (12×12×12 k-mesh) and 26 s (16×16×16 k-mesh) on 16 vCPUs (AMD EPYC)."]}}